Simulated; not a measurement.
{"formula": "Y2PtAl6Si4", "space_group": "R-3m", "property": "electric field gradients and quadrupole couplings", "method": {"name": "r²SCAN", "program": "our DFT code", "known_error": "In our tests on 74 crystals, 83 quadrupole couplings of various elements lay typically 10% from the measured ones, and within 25% four times in five, though small ones can be far off."}, "notes": ["The gradients are for atoms at rest. Vzz is the tensor's principal value of largest size. A coupling is the size of eQVzz/h, for the isotope's tabulated quadrupole moment Q (Stone, IAEA, INDC(NDS)-0833, 2021). A site's number counts its element's sites in the structure's order. The gradients are calculated with harder PAW data than usual, which can change the gradients at elements other than Pt by about a tenth.", "Spin–orbit coupling is left out, which can move the gradients at and beside Pt. In our tests it moved some heavy elements' by next to nothing, and Bi's in Bi₂Se₃ by over half.", "The gradient at Pt is what is left of large parts that cancel. In our repeats of gradients over 0.3 × 10²¹ V/m² that passed our other checks, our DFT code's and VASP's sizes differed by over a quarter at 3 of 36 sites of Pd and 12 of 55 of Pt."], "caution": "Some of these results are doubtful; see the notes after them.", "structure": {"cell": {"a": 4.149, "c": 50.914}, "sites": [["Y", "6c", 0, 0, 0.4336], ["Pt", "3a", 0, 0, 0], ["Al", "6c", 0, 0, 0.0495], ["Al", "6c", 0, 0, 0.1848], ["Al", "6c", 0, 0, 0.3183], ["Si", "6c", 0, 0, 0.1352], ["Si", "6c", 0, 0, 0.2664]], "relaxed_in": "r²SCAN", "starting_structure": "a calculated one, made by putting other elements into a structure from the Materials Project or the Crystallography Open Database and relaxing it with the learned potential PET-OMat"}, "values": {"sites": {"Y": {"Vzz_1e21_V_per_m2": 0.31, "asymmetry": 0.0}, "Al1": {"Vzz_1e21_V_per_m2": -2.12, "asymmetry": 0.0, "isotope": "27Al", "quadrupole_coupling_size_MHz": 7.52, "highest_NQR_line_MHz": 2.26}, "Al2": {"Vzz_1e21_V_per_m2": -0.18, "asymmetry": 0.0, "isotope": "27Al", "quadrupole_coupling_size_MHz": 0.628, "highest_NQR_line_MHz": 0.188}, "Al3": {"Vzz_1e21_V_per_m2": 2.57, "asymmetry": 0.0, "isotope": "27Al", "quadrupole_coupling_size_MHz": 9.12, "highest_NQR_line_MHz": 2.73}, "Si1": {"Vzz_1e21_V_per_m2": -0.48, "asymmetry": 0.0}, "Si2": {"Vzz_1e21_V_per_m2": -0.92, "asymmetry": 0.0}}}, "ground_state": {"method": "r²SCAN", "program": "our DFT code", "energy_above_hull_meV_per_atom": 0, "magnetic_order": "none"}, "notes_on_the_results": {"notes": ["At Pt, a coarser mesh of k-points changes the gradient by 15%.", "By Löwdin's projections, Pt's d orbitals hold 9.03 electrons, and dxy + dx²−y² − (dxz + dyz)/2 − dz² is +0.02, with z along the axis of Vzz. These counts move charge from anions to cations, so they compare only between sites with like neighbours, and to about 0.03 electron. A positive imbalance makes Vzz more positive, but uneven p orbitals, which aren't counted, often outweigh it.", "At Y, Al1, Al2, Al3, Si1 and Si2, a coarser mesh of k-points may change the gradient by up to a quarter, or by 0.04 × 10²¹ V/m² where it is small."]}, "run_times": {"this_property": ["Our DFT code, r²SCAN single point with electric field gradients (13 atoms, 675 k-points, 800 eV cutoff): 18 s on 16 vCPUs (AMD EPYC).", "Our DFT code, r²SCAN single point with electric field gradients (13 atoms, 361 k-points, 800 eV cutoff): 44 s on 4 vCPUs (AMD EPYC).", "Our DFT code, r²SCAN single point (13 atoms, 361 k-points): 15 s on 4 vCPUs (AMD EPYC).", "Together these used 8.7 vCPU-minutes."]}}